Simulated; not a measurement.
{"formula": "ZnBeGe2N4", "space_group": "I-4", "property": "point defect", "of": {"defect": "C on N's site"}, "method": {"name": "DD-RSH-CAM supercell at one k-point, with the atoms held where r²SCAN left them after a search in PBEsol, and corrected for its size", "program": "VASP 6.6.1, with our DFT code for the band gap and the permittivities, and pydefect 0.10.1 for the correction", "known_error": "Four deep acceptors' levels were 0.4 to 1.2 eV deeper than measured."}, "notes": ["Charges from +1 to −1 were calculated, in a supercell of 80 atoms whose images lie 9.7 Å apart. There, at one mean-value k-point, away from Γ, VASP relaxed eight defect structures with PBEsol, and then, with r²SCAN, the best at each charge that the defect held. A relaxation stops, often at its first step in the second functional, once it is predicted to gain under 4 meV more in the first or 8 meV in the second, and that gain is counted. One that runs out of steps may have up to 50 meV left. The size correction (after Kumagai and Oba) uses a static permittivity of 9.7 to 9.8 by axis.", "VASP then ran DD-RSH-CAM on four of the defect's structures and on the perfect cell, with the atoms held. Those are the states that were stable in r²SCAN or might become so, and the hybrid hasn't tested any other charge. The valence-band top is the perfect cell's highest level, moved by r²SCAN's step from its k-point to the true top, and the gap of 4.4 eV is DD-RSH-CAM's by our DFT code. DD-RSH-CAM's share of exact exchange falls from 100% at short range to 19% at long range, which is the inverse of the crystal's electronic permittivity, and is half way between at 0.3 Å.", "Only the nearest neighbours are listed, so longer bonds may be left out.", "The remaining notes are on the crystal's structure and ground state.", "The gap in r²SCAN is typically 20 to 30% too narrow, by our tests."], "caution": "Some of these results are doubtful; see the notes after them.", "structure": {"cell": {"a": 4.352, "c": 8.648}, "sites": [["Zn", "2a", 0, 0, 0], ["Be", "2c", 0, 0.5, 0.25], ["Ge", "2b", 0, 0, 0.5], ["Ge", "2d", 0, 0.5, 0.75], ["N", "8g", 0.2286, 0.2429, 0.3658]], "relaxed_in": "r²SCAN", "starting_structure": "a calculated one from the Open Quantum Materials Database"}, "values": {"host_band_gap_eV": 4.36, "stable_charges": [1, 0, -1], "transition_levels": [{"charges": "+1/0", "above_valence_band_eV": 0.26, "below_conduction_band_eV": 4.1}, {"charges": "0/-1", "above_valence_band_eV": 1.97, "below_conduction_band_eV": 2.39}]}, "ground_state": {"method": "r²SCAN", "program": "our DFT code", "energy_above_hull_meV_per_atom": 38, "magnetic_order": "none"}, "notes_on_the_results": {"notes": ["As the Fermi level rises through the gap, the defect's charge goes from +1 to 0, then −1. (+1/0) lies 0.26 eV above the valence-band top and 4.10 eV below the conduction-band bottom. (0/−1) lies 1.97 eV above the valence-band top and 2.39 eV below the conduction-band bottom.", "Counting from the valence-band top, the study from r²SCAN's energies, in HSE06's gap of 3.8 eV, has (+1/0) at 0.41 eV; (0/−1) at 1.61 eV. That puts (+1/0) 3.42 eV and (0/−1) 2.22 eV below HSE06's conduction-band bottom. Not all of that study's levels are settled.", "At a charge of −1, it has 1 Be at 1.78 Å, 2 Ge at 1.87 Å and 1 Zn at 1.95 Å, where N had 1 Be at 1.80 Å, 2 Ge at 1.87 Å and 1 Zn at 2.00 Å. At a charge of 0, with one unpaired electron and 48% of the atoms' spin on one C, it has 1 Be at 1.83 Å, 2 Ge at 1.91 Å and 1 Zn at 2.07 Å, where N had 1 Be at 1.80 Å, 2 Ge at 1.87 Å and 1 Zn at 2.00 Å. At a charge of +1, it has 1 Be at 1.83 Å, 2 Ge at 1.90 to 1.93 Å and 1 Zn at 2.10 Å, where N had 1 Be at 1.80 Å, 2 Ge at 1.87 Å and 1 Zn at 2.00 Å.", "At a charge of +1, DD-RSH-CAM leaves a force of 1.2 eV/Å, net of any in the perfect cell, on an atom, so that state might gain up to some tenths of an eV by relaxing."]}, "run_times": {"this_property": ["Our DFT code, r²SCAN DFPT permittivity and Born charges with their ground state (8 atoms, 6×6×6 k-mesh, further k-points of its own for the field's response): 12 s on 16 vCPUs (AMD EPYC).", "Our DFT code, RPA@r²SCAN dielectric matrix at one q-point with its ground state (8 atoms, 9 k-points, 735 empty bands, 150 eV screening cutoff): 13 s on 4 vCPUs (AMD EPYC).", "Our DFT code, DD-RSH-CAM single point (8 atoms, 128 k-points): 19 s on 16 vCPUs (AMD EPYC).", "Our DFT code, r²SCAN single point (8 atoms, 128 k-points): 4 s on 4 vCPUs (AMD EPYC 9R45).", "Our DFT code, HSE06 single point (8 atoms, 128 k-points): 15 s on 16 vCPUs (AMD EPYC).", "Our DFT code, r²SCAN single point with band energies (8 atoms, 245 k-points, bands at 4 k-points): 8 s on 4 vCPUs (AMD EPYC).", "Our DFT code, r²SCAN DFPT Γ-point phonons, permittivity and Born charges with their ground state (8 atoms, 6×6×6 k-mesh, further k-points of its own for the field's response): 18 s on 16 vCPUs (AMD EPYC).", "pydefect, finite-size charge corrections, 15 runs: 2 to 4 s each on 4 vCPUs (AMD EPYC), summing to 37 s.", "Its runs, timed or not, include those on the perfect crystal, and the semilocal search for the defect's structures."]}}